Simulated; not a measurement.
{"formula": "NaTlThCl6", "space_group": "P-31c", "property": "Bader charges", "method": {"name": "r²SCAN+rVV10, with Bader's analysis of the density", "program": "our DFT code", "known_error": "In our tests on over 100 crystals, our DFT code's and VASP's mean charges of an element differed by 0.01 e in the median, and by about 0.3 e at most, in perchlorates, where our DFT code's match a calculation with all the electrons."}, "notes": ["A Bader charge is not an oxidation state: in a salt it's usually smaller, and in an alloy it also counts how the atoms share the space.", "Our own script averages the atoms' charges, and gives any maximum of the density on a bond between two like atoms of a non-metal or metalloid to those atoms.", "The values leave out spin–orbit coupling.", "The remaining notes are on the crystal's structure and ground state.", "Without spin–orbit coupling, the gap in r²SCAN+rVV10 of a halide of Tl or Pb is typically about 10% too narrow.", "With spin–orbit coupling a gap in r²SCAN+rVV10 is usually too narrow, so it needn't be nearer the real one than the gap without."], "values": {"mean_charges_e": {"Na": 0.88, "Tl": 0.8, "Th": 2.62, "Cl": -0.72}, "mean_basin_volumes_Å3": {"Na": 9.1, "Tl": 32.8, "Th": 20.2, "Cl": 36.3}}, "structure": {"cell": {"a": 7.153, "c": 13.025}, "sites": [["Na", "2c", "1/3", "2/3", 0.25], ["Tl", "2b", 0, 0, 0], ["Th", "2d", "2/3", "1/3", 0.25], ["Cl", "12i", 0.0088, 0.3746, 0.6322]], "relaxed_in": "r²SCAN+rVV10", "starting_structure": "a calculated one from the Alexandria database"}, "ground_state": {"method": "r²SCAN+rVV10", "program": "our DFT code", "energy_above_hull_meV_per_atom": 58, "magnetic_order": "none"}, "notes_on_the_results": {"notes": ["The basins leave out 3% of the cell, where the density is under 0.001 electrons per bohr³."]}, "run_times": {"this_property": ["Our DFT code, r²SCAN+rVV10 single point with Bader charges (18 atoms, 75 k-points): 15 s on 16 vCPUs (Intel Xeon)."]}}